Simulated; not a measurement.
{"formula": "EuCuSn2", "space_group": "Cmcm", "property": "plasma frequency and Fermi velocity", "method": {"name": "r²SCAN", "program": "The DFT code and BoltzTraP2 26.3.1", "known_error": "In our tests on 28 metals, its plasma frequencies missed the measured ones by 13% in the median and were mostly too high, most of all in the magnets Fe and FeSn, at 1.7 and 2.6 times the measured."}, "notes": ["The sums over the Fermi surface are at 300 K, without spin–orbit coupling, averaged over magnetic domains. The plasma frequency is Drude's, unscreened. All electrons are taken to have one mean free path λ, which isn't calculated. Correlations that make electrons heavier are left out.", "These are the figures of the magnetic order that is given, and can change much with that order.", "The remaining notes are on the crystal's structure and ground state.", "r²SCAN puts Eu's filled 4f levels too high, which narrows the gap of a compound of divalent Eu or closes it, and its volume can be 5% too small.", "r²SCAN can choose the wrong magnetic order in a metal."], "caution": "Some of these results are doubtful; see the notes after them.", "structure": {"cell": {"a": 4.503, "b": 19.188, "c": 4.522}, "sites": [["Eu", "4c", 0, 0.108, 0.25], ["Cu", "4c", 0, 0.3249, 0.25], ["Sn", "4c", 0, 0.4567, 0.25], ["Sn", "4c", 0, 0.7491, 0.25]], "relaxed_in": "r²SCAN", "starting_structure": "a calculated one from the Materials Project"}, "values": {"plasma_frequency_eV": 3.3, "rms_fermi_velocity_1e5_m_per_s": 4.76, "resistivity_times_mean_free_path_1e-16_ohm_m2": 23.3, "lowest_plasma_frequency_eV": 2.32, "highest_plasma_frequency_eV": 3.81, "resistivity_times_mean_free_path_along_best_axis_1e-16_ohm_m2": 18.9, "resistivity_times_mean_free_path_along_worst_axis_1e-16_ohm_m2": 38.1}, "ground_state": {"method": "r²SCAN", "program": "dft", "energy_above_hull_meV_per_atom": 0, "magnetic_order": "antiferromagnetic"}, "notes_on_the_results": {"notes": ["The plasma frequency is 3.81 eV along c, 3.59 along a and 2.32 along b, with a root mean square of 3.30. On their own k-mesh, these sums have 0.45 states per eV and atom at the Fermi level.", "The resistivity times λ is 18.9 × 10⁻¹⁶ Ω m² along c, 20.2 along a and 38.1 along b, with a harmonic mean of 23.3.", "A check of the slopes at some points suggests that the interpolation makes the plasma frequency about 3% too low.", "The remaining notes are on the crystal's structure and ground state.", "Spin–orbit coupling takes the ground state's density of states at the Fermi level from 0.46 to 0.66 per eV per atom. So large a change may come from a sharp peak, and is then unreliable."]}, "run_times": {"this_property": ["r²SCAN single point with band energies, 67 runs (16 atoms, 288 k-points, spin-polarised): from 74 s (bands at 98 k-points) to 3.2 min (bands at 392 k-points) on 16 vCPUs (AMD EPYC), summing to 2.7 h.", "BoltzTraP2, band interpolation and Boltzmann transport, 4 runs (16 atoms, 38 bands): from 5 s (98 irreducible k-points) to 41 s (2,180 irreducible k-points) on 4 vCPUs (AMD EPYC), summing to 67 s.", "BoltzTraP2, band interpolation and Boltzmann transport, 2 runs (16 atoms, 38 bands): 2.2 min (6,658 irreducible k-points) and 11 min (14,116 irreducible k-points) on 32 vCPUs (Intel Xeon).", "Together these used 51 vCPU-hours."]}}